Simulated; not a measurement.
{"property": "formation energy and charge levels of a defect in a 2D semiconductor or insulator", "host": "monolayer HfS₂ (1T)", "formula": "HfS2", "defect": "Ni on a site of Hf beside a vacancy on a site of S", "symbol": "Ni_Hf–v_S", "series": ["Atoms on a site of Hf, beside a vacancy on a site of S, in monolayer HfS₂, with what is put in changing", "Monolayers with Ni on the site of a cation beside a vacancy on the site of an anion, with the host changing"], "method": "Plane-wave PAW DFT in our DFT code, on a free-standing monolayer that repeats only in its plane, with no symmetry and no vibrations. r²SCAN+rVV10 made 78 rough relaxations in a cell of 36 sites at one k-point, from different sites, remade bonds, random moves and net spins, and from the lowest neutral shapes among 120 relaxations in a learned potential. The search had no starts from the learned potential PET-MAD. In 3,051 other cases its starts gave a neutral form over 0.1 eV (4% of a typical gap) below the other first starts' in 1.0%, and such a form of another defect in 2.4%. That test covered only neutral states. r²SCAN+rVV10 relaxed the lowest few at each charge in the main cell of 108 sites at Γ, and HSE06, which has no dispersion here, relaxed the lowest few of those, and each charge's shape at the next. r²SCAN+rVV10 also tried HSE06's lowest. rev-vdW-DF2 relaxed only r²SCAN+rVV10's lowest, or failing that HSE06's. Each of these three functionals has its own lattice, which is held. Forces were brought under 0.025 eV/Å. The charges from −2 to +2 were tried. The screened hybrid is a single point on HSE06's structure. It is r²SCAN with a share of exact exchange that follows the sheet's calculated screening, from 10% at short range to 100% at long range. Spin–orbit coupling is only in the values that name it, which are single points with any moment along the normal. Each listed charge's lowest state in the main cell was tested by our DFT code's search for lower electronic states. A charged cell is corrected to a lone defect by our own form of the dielectric-slab correction (after Komsa and others, Phys. Rev. X 4, 031044), with r²SCAN+rVV10's static polarisabilities and the far atoms' potentials.", "lab_check_and_known_error": "This kind missed its lab check for levels, sites and ionisation energies, and passed it for the type of doping. The levels were measured by tunnelling in Mo and W dichalcogenides on substrates, while these sheets are free, and are themselves uncertain by 0.1 to 0.35 eV. With spin–orbit shifts added, HSE06's one-electron levels missed 21 measured depths by 0.30 eV on average (14% of the gap, against a mark of 10%), mostly by being shallower, and ordered 87% of clearly different pairs rightly. Its charge transition levels missed 12 by 0.29 eV (15%), the screened hybrid's by 0.27 (14%), and both ordered only 55% rightly. HSE06 had the measured type of doping in 24 of 26 cases, and the site, shape or spin in 10 of 14, some of them measured on thicker crystals, and two hosts' ionisation energies missed by 3% on average. Before doubtful measurements were set aside those were 25 of 29, 10 of 15 and, for three hosts, 6%. No formation energy was checked against a measurement. In r²SCAN+rVV10, and mostly in Mo and W dichalcogenides, a cell about twice as large moved formation energies and levels by 0.02 eV on average (under 1% of the mean energy or gap), though a shallow carrier's can move by 0.2. In that functional VASP repeated 49 formation energies to 0.02 eV on average (0.7% of their mean size), and 99 levels to under 0.01 eV (0.3% of the gap). In 59 cases from across this kind, a search with three times the starts found an HSE06 state that was over 0.1 eV lower (4% of a typical gap) at 10 of 195 charges, by up to 0.85 eV, though at none in a Mo or W dichalcogenide.", "definitions": "A defect counts as named while its guests stay near their sites and no other atom leaves its own by most of a bond. Other defects of the same atoms, such as swaps, weren't searched in full. Charge transition levels are thermodynamic, between the lowest shapes and spins found at each charge, and include the weakly screened energy of charging a sheet in vacuum. Of the band gaps, only the screened hybrid's and G₀W₀'s have that energy too, so a level just beyond another method's edge (a negative depth) can be inside a free sheet's gap. The screened hybrid's depths can be a few tenths of an eV too large, as its gap is mostly wider than G₀W₀'s and lacks spin–orbit coupling. A substrate or a dielectric would narrow the gap, and make donors and acceptors shallower. A carrier spreads over the cell if its mean weight on the outer half of the atoms is over 60% of that on all. A charge that is only such a carrier isn't counted, and a method that doesn't hold a charge has no value for its levels. A defect that is positive at mid-gap acts as a donor, and one that is negative as an acceptor, while a neutral one may still be a deep trap. There two charges are given where a level lies within 0.1 eV, and a neutral defect's spread carrier counts as given up. The screening length is 2π times the in-plane polarisability. One-electron levels are Kohn–Sham eigenvalues above that method's valence band, aligned by the far atoms with no charge correction. They're among the ten bands on either side of the last filled one, less those that spread over the cell. Without spin or spin–orbit coupling each holds two electrons. HSE06's solid reservoirs have r²SCAN+rVV10's cells, which are scaled to its own minimum unless they hold layers, chains or molecules. In a limit that is rich in one of the host's elements, the monolayer sets the other's, and no further compound is considered. A method in which the monolayer is unstable against its elements has no such limits. Heights count from the bent sheet, and nearest atoms are in Å from the defect's middle, with z along the normal. Moments are Hirshfeld's. A small v is a vacancy.", "notes": ["The functionals differ over magnetic metals, and HSE06 suits them least, so formation energies from metallic Ni are less sure, though the levels don't rest on that. In HSE06, r²SCAN+rVV10 and rev-vdW-DF2 that metal has 0.9, 0.7 and 0.6 μB, and a cohesion of 3.4, 4.8 and 4.9 eV an atom.", "Ni_Hf–v_S(+2) has opposed moments in HSE06, which favours them, so it may be a broken-symmetry stand-in for the true spin state. Its largest moment is 0.8 μB there, and 0.0 in r²SCAN+rVV10.", "Ni_Hf–v_S(-1) is counted, in r²SCAN+rVV10 and the runs that start from it, with another shape. There: One Ni lies 0.11 Å along the normal and 0.40 Å sideways from a site of Hf, with 5 S at 2.33, 2.42 (×2) and 2.49 (×2) Å and 4 Hf at 3.18 (×2) and 3.51 (×2) Å. A site of S is empty, and around it Hf–Hf is 4.08 Å, against 3.63 Å in the perfect sheet. The two sites are 2.55 Å apart.", "In HSE06 the level to the charge -2 lies well inside the conduction band, and isn't listed.", "In the screened hybrid the charge +2 isn't listed as stable, since it's the lowest only at Fermi levels where the perfect sheet itself traps carriers, or within 0.05 eV of those."], "host_values": {"lattice_constants_Å": {"HSE06": [3.649], "r²SCAN+rVV10": [3.633], "rev-vdW-DF2": [3.629]}, "bonds_in_HSE06_Å": {"Hf–S": [2.55]}, "band_gap_eV": {"HSE06": 2.18, "screened hybrid": 3.05, "r²SCAN+rVV10": 1.63, "rev-vdW-DF2": 1.22, "r²SCAN+rVV10 with spin–orbit coupling": 1.56, "G₀W₀ from r²SCAN, on HSE06's structure": 3.04}, "valence_band_from_the_vacuum_eV": {"HSE06": -7.06, "screened hybrid": -7.5, "r²SCAN+rVV10": -6.71, "rev-vdW-DF2": -6.52, "r²SCAN+rVV10 with spin–orbit coupling": -6.64}, "static_screening_length_in_r²SCAN+rVV10_Å": 101.8, "carriers_trapped_by_the_perfect_sheet": {"about": "In the same cells and methods, the sheet with no defect was searched for a pair of holes or of electrons that traps itself, from joined atoms and broken bonds, and in HSE06 for a single carrier, from a few distortions. A positive depth means that they are lower trapped than in the band, and a negative one that the state is metastable. No barrier to trapping was calculated, and none of this was checked against a measurement.", "states": [{"carriers": "two holes", "structure_in_HSE06": "Of the host's atoms, these have drawn together: S–S from 3.65 to 2.09 Å. Of the host's atoms, these have drawn apart: Hf–S from 2.55 to 3.66 Å (×2). The sheet bends by 0.2 Å across the cell.", "transition": "(+2/0)", "above_the_valence_band_eV": {"HSE06": -0.27, "screened hybrid": 0.06, "r²SCAN+rVV10": -0.7}}]}, "formation_energy_eV_per_formula_unit": {"HSE06": -5.32, "r²SCAN+rVV10": -5.21, "rev-vdW-DF2": -4.72}}, "formation_energy_when_neutral_eV": {"from fcc Ni, hcp Hf and α-S": {"HSE06": 5.86, "r²SCAN+rVV10": 6.65, "rev-vdW-DF2": 6.5}, "on the two limits": "They are lower bounds, since a guest's own compounds with the host's elements may form first, which can raise them by several eV.", "Hf-rich, with Ni from fcc Ni": {"HSE06": 3.2, "r²SCAN+rVV10": 4.05, "rev-vdW-DF2": 4.14}, "S-rich, with Ni from fcc Ni": {"HSE06": 0.54, "r²SCAN+rVV10": 1.45, "rev-vdW-DF2": 1.79}}, "energy_to_part_it_into_its_two_neutral_defects_eV": {"HSE06": 3.93, "r²SCAN+rVV10": 2.93, "rev-vdW-DF2": 1.99}, "charge_with_the_Fermi_level_at_mid_gap": {"HSE06": "0", "screened hybrid": "0", "r²SCAN+rVV10": "0", "rev-vdW-DF2": "0"}, "charges_stable_within_the_gap": {"HSE06": [1, 0], "screened hybrid": [1, 0, -1]}, "charge_transition_levels": [{"transition": "(+2/+1)", "from_the_vacuum_eV": {"HSE06": -7.46, "screened hybrid": -7.47, "r²SCAN+rVV10": -7.21, "rev-vdW-DF2": -6.98, "r²SCAN+rVV10 with spin–orbit coupling": -7.2}, "above_the_valence_band_eV": {"HSE06": -0.41, "screened hybrid": 0.02, "r²SCAN+rVV10": -0.5, "rev-vdW-DF2": -0.46, "r²SCAN+rVV10 with spin–orbit coupling": -0.56}, "below_the_conduction_band_eV": {"HSE06": 2.59, "screened hybrid": 3.03, "r²SCAN+rVV10": 2.13, "rev-vdW-DF2": 1.69, "r²SCAN+rVV10 with spin–orbit coupling": 2.13}, "notes_on_the_results": {"caution": ["In HSE06 and the screened hybrid the perfect sheet's own level for trapped holes is deeper than this one or within 0.2 eV of it, so in this step the defect holds them little better, if at all."]}}, {"transition": "(+1/0)", "from_the_vacuum_eV": {"HSE06": -6.68, "screened hybrid": -6.63, "r²SCAN+rVV10": -6.31, "rev-vdW-DF2": -6.02, "r²SCAN+rVV10 with spin–orbit coupling": -6.31}, "above_the_valence_band_eV": {"HSE06": 0.38, "screened hybrid": 0.86, "r²SCAN+rVV10": 0.4, "rev-vdW-DF2": 0.5, "r²SCAN+rVV10 with spin–orbit coupling": 0.33}, "below_the_conduction_band_eV": {"HSE06": 1.8, "screened hybrid": 2.19, "r²SCAN+rVV10": 1.23, "rev-vdW-DF2": 0.72, "r²SCAN+rVV10 with spin–orbit coupling": 1.23}}, {"transition": "(0/-1)", "caution": "Some of these results are doubtful; see the notes after them.", "from_the_vacuum_eV": {"HSE06": -4.78, "screened hybrid": -4.77, "r²SCAN+rVV10": -4.94, "rev-vdW-DF2": -5.36, "r²SCAN+rVV10 with spin–orbit coupling": -4.94}, "above_the_valence_band_eV": {"HSE06": 2.27, "screened hybrid": 2.73, "r²SCAN+rVV10": 1.77, "rev-vdW-DF2": 1.16, "r²SCAN+rVV10 with spin–orbit coupling": 1.7}, "below_the_conduction_band_eV": {"HSE06": -0.09, "screened hybrid": 0.33, "r²SCAN+rVV10": -0.14, "rev-vdW-DF2": 0.07, "r²SCAN+rVV10 with spin–orbit coupling": -0.14}, "notes_on_the_results": {"caution": ["At the charge -1, r²SCAN+rVV10 has another shape or spin than HSE06, and rev-vdW-DF2 starts from that."]}}], "agreement_of_the_methods": "HSE06, r²SCAN+rVV10 and rev-vdW-DF2 agree on the sign of the formation energy from the elements, and span 0.79 eV, or 12% of the largest. HSE06, screened hybrid, r²SCAN+rVV10 and rev-vdW-DF2 agree on its charge at mid-gap. From the vacuum, the 4 functionals' (+2/+1) levels span 0.49 eV, or 22% of HSE06's gap. From the vacuum, the 4 functionals' (+1/0) levels span 0.66 eV, or 30% of HSE06's gap. From the vacuum, the 4 functionals' (0/-1) levels span 0.59 eV, or 27% of HSE06's gap.", "states": [{"charge": 2, "method": "HSE06", "net_spin_μB": 0, "structure": "One Ni lies 0.12 Å along the normal and 0.12 Å sideways from a site of Hf, with 5 S at 2.25 (×3) and 2.29 (×2) Å. Around a taken site of Hf, S–S has closed from 3.65 to 3.19 Å. A site of S is empty, and around it Hf–Hf is 4.14 Å, against 3.65 Å in the perfect sheet. The two sites are 2.55 Å apart. The sheet bends by 0.2 Å across the cell.", "largest_moments_μB": ["Ni 0.82", "S -0.29", "S -0.19", "S -0.19"], "Bader_charges_e": ["Ni +0.79"], "one_electron_levels_in_the_gap_eV": {"HSE06": ["0.77: up, empty, 83% on S, 11% on Ni, 6% on Hf", "1.37: up, empty, 63% on S, 22% on Ni, 14% on Hf", "1.85: down, empty, 54% on Ni, 33% on S, 13% on Hf", "2.08: down, empty, 41% on S, 36% on Hf, 23% on Ni"], "r²SCAN+rVV10 with spin–orbit coupling": ["0.31 (×2): empty", "1.06 (×2): empty"]}, "charge_correction_eV": 1.87, "nearest_atoms": ["Ni 0.00 -1.11 -0.22", "S 1.59 -1.93 1.16", "S -1.59 -1.93 1.16", "S 0.00 -3.08 -1.34", "S 1.62 0.00 -1.39", "S -1.62 0.00 -1.39", "Hf -2.07 2.29 -0.41", "Hf 2.07 2.29 -0.41", "S -1.82 4.15 1.23", "S 1.82 4.15 1.23", "S 3.56 1.16 1.25", "S -3.56 1.16 1.25", "S 0.00 3.16 -1.56", "Hf 3.64 -0.99 -0.15", "Hf -3.63 -0.99 -0.15", "Hf 1.86 -4.24 0.04", "Hf -1.86 -4.24 0.04"]}, {"charge": 1, "method": "HSE06", "net_spin_μB": 1, "structure": "One Ni lies 0.08 Å along the normal and 0.24 Å sideways from a site of Hf, with 5 S at 2.31 (×4) and 2.41 Å and 4 Hf at 3.41 (×2) and 3.58 (×2) Å. Around a taken site of Hf, S–S has closed from 3.65 to 3.19 Å. A site of S is empty, and around it Hf–Hf is 4.12 Å, against 3.65 Å in the perfect sheet. The two sites are 2.54 Å apart.", "largest_moments_μB": ["Ni 1.02", "S 0.12"], "Bader_charges_e": ["Ni +0.83"], "one_electron_levels_in_the_gap_eV": {"HSE06": ["1.30: up, empty, 64% on S, 24% on Ni, 12% on Hf", "2.14: down, empty, 38% on Hf, 34% on S, 28% on Ni"], "r²SCAN+rVV10 with spin–orbit coupling": ["0.87: empty", "1.02: empty", "1.38: empty"]}, "charge_correction_eV": 0.47, "nearest_atoms": ["Ni 0.00 -1.17 -0.16", "S 1.59 0.04 -1.30", "S -1.59 0.04 -1.30", "S 1.64 -1.95 1.27", "S -1.63 -1.95 1.27", "S 0.00 -3.10 -1.60", "Hf -2.06 2.33 -0.34", "Hf 2.06 2.33 -0.34", "Hf 1.77 -4.08 -0.15", "Hf -1.77 -4.08 -0.15", "S 1.82 4.21 1.28", "S -1.82 4.21 1.28", "Hf 3.57 -0.95 -0.02", "Hf -3.57 -0.95 -0.02", "S 3.57 1.24 1.32", "S -3.57 1.24 1.32", "S 0.00 3.21 -1.50"]}, {"charge": 0, "method": "HSE06", "net_spin_μB": 2, "structure": "One Ni lies 0.13 Å along the normal and 0.33 Å sideways from a site of Hf, with 5 S at 2.36, 2.45 (×2) and 2.47 (×2) Å and 4 Hf at 3.30 (×2) and 3.54 (×2) Å. A site of S is empty, and around it Hf–Hf is 4.15 Å, against 3.65 Å in the perfect sheet. The two sites are 2.55 Å apart.", "largest_moments_μB": ["Ni 1.56", "S 0.07", "S 0.07", "S 0.07", "S 0.06", "S 0.06"], "Bader_charges_e": ["Ni +0.91"], "one_electron_levels_in_the_gap_eV": {"HSE06": ["0.08: up, filled, 81% on S, 11% on Ni, 8% on Hf"], "r²SCAN+rVV10 with spin–orbit coupling": ["0.26: filled", "1.50: empty"]}, "nearest_atoms": ["Ni 0.00 -1.22 -0.20", "S 0.00 -3.13 -1.56", "S -1.68 0.14 -1.39", "S 1.68 0.14 -1.39", "S 1.75 -1.94 1.36", "S -1.74 -1.94 1.36", "Hf -2.07 2.36 -0.41", "Hf 2.07 2.36 -0.42", "Hf 1.77 -3.99 -0.04", "Hf -1.77 -3.99 -0.04", "Hf 3.53 -0.89 -0.03", "Hf -3.53 -0.89 -0.03", "S -1.83 4.25 1.25", "S 1.83 4.25 1.25", "S -3.57 1.31 1.30", "S 3.57 1.31 1.29", "S 0.00 3.27 -1.54"]}, {"charge": -1, "method": "HSE06", "net_spin_μB": 1, "structure": "One Ni lies 0.72 Å sideways from a site of Hf, with 4 S at 2.33, 2.36, 2.38 and 2.42 Å and 3 Hf at 2.85, 3.07 and 3.27 Å. From it, that site's other neighbours are 1 S at 3.30 Å. A site of S is empty, and around it Hf–Hf is 4.14 Å, against 3.65 Å in the perfect sheet. The two sites are 2.55 Å apart. The sheet bends by 0.2 Å across the cell.", "largest_moments_μB": ["Ni 0.94"], "Bader_charges_e": ["Ni +0.52"], "one_electron_levels_in_the_gap_eV": {"HSE06": ["0.24: up, filled, 70% on S, 20% on Ni, 10% on Hf", "0.46: up, filled, 53% on S, 41% on Ni, 6% on Hf", "0.20: down, filled, 49% on S, 42% on Ni, 9% on Hf", "0.24: down, filled, 60% on Ni, 30% on S, 10% on Hf", "0.91: down, filled, 58% on Ni, 36% on S, 6% on Hf"], "r²SCAN+rVV10 with spin–orbit coupling": ["0.09: filled", "0.15 (×2): filled", "0.48: filled", "1.51: filled"]}, "charge_correction_eV": 0.48, "nearest_atoms": ["Ni -0.13 -1.39 -0.08", "S -1.47 0.26 -1.25", "S 1.85 -1.68 1.21", "S 0.05 -3.07 -1.68", "S -1.75 -1.90 1.56", "S 2.06 0.43 -1.76", "Hf -1.64 -3.81 -0.03", "Hf -1.91 2.49 -0.37", "Hf 1.84 -3.74 -0.16", "Hf 2.22 2.51 -0.59", "Hf -3.33 -0.74 0.09", "Hf 3.62 -0.68 -0.24", "S -1.67 4.42 1.26", "S 1.98 4.40 1.18", "S 3.68 1.47 1.16", "S -3.44 1.49 1.36", "S 0.09 3.45 -1.58", "S 0.17 -4.93 1.38", "S -3.54 -2.79 -1.41"], "next_states_found": [{"higher_by_eV": {"HSE06": 0.02}, "net_spin_μB": 1, "structure": "One Ni lies 0.06 Å along the normal and 0.59 Å sideways from a site of Hf, with 5 S at 2.33, 2.41 (×2), 2.66 and 2.70 Å and 4 Hf at 3.00 (×2), 3.51 and 3.54 Å. A site of S is empty, and around it Hf–Hf is 4.12 Å, against 3.65 Å in the perfect sheet. The two sites are 2.55 Å apart."}, {"higher_by_eV": {"HSE06": 0.07}, "net_spin_μB": 1, "structure": "One Ni lies 0.14 Å along the normal and 0.81 Å sideways from a site of Hf, with 4 S at 2.31 (×2) and 2.38 (×2) Å and 3 Hf at 2.84 and 3.10 (×2) Å. From it, that site's other neighbours are 1 S at 3.69 Å. A site of S is empty, and around it Hf–Hf is 4.15 Å, against 3.65 Å in the perfect sheet. The two sites are 2.55 Å apart. The sheet bends by 0.3 Å across the cell."}]}], "lowest_neutral_shapes_of_the_search": [{"method": "r²SCAN+rVV10, roughly, in the small cell", "above_the_lowest_eV": 0.0, "net_spin_μB": 2, "structure": "One Ni lies 0.10 Å along the normal and 0.38 Å sideways from a site of Hf, with 5 S at 2.32, 2.42 (×2) and 2.46 (×2) Å and 4 Hf at 3.25 (×2) and 3.53 (×2) Å. A site of S is empty, and around it Hf–Hf is 4.10 Å, against 3.63 Å in the perfect sheet. The two sites are 2.55 Å apart."}, {"method": "r²SCAN+rVV10, roughly, in the small cell", "above_the_lowest_eV": 2.1, "net_spin_μB": 0, "structure": "One S lies 0.15 Å along the normal and 1.31 Å sideways from a site of Hf, with 1 S at 2.14 Å, 1 Ni at 2.26 Å and 2 Hf at 2.75 Å. From it, that site's other neighbours are 3 S at 3.45, 3.66 and 3.72 Å. One Ni lies 0.33 Å along the normal and 0.90 Å sideways from a site of Hf, with 4 S at 2.23, 2.25 (×2) and 2.33 Å and 3 Hf at 2.67, 2.85 and 3.32 Å. A site of S is empty, and around it Hf–Hf is 4.14 Å, against 3.63 Å in the perfect sheet. A site of S is empty, and around it Hf–Hf is 3.71 Å, against 3.63 Å in the perfect sheet. The sheet bends by 0.1 Å across the cell."}], "run_times": ["r²SCAN+rVV10 single point in our DFT code (36 atoms): 14 s on 4 vCPUs (AMD EPYC).", "r²SCAN+rVV10 rough relaxations of the search, up to eight in turn, in our DFT code, 23 runs (35 atoms): 69 to 1,389 s each on 4 vCPUs (AMD EPYC 9755).", "relaxations with a learned potential, and not DFT (35 atoms): 4 s on one shared H100.", "r²SCAN+rVV10 single point in our DFT code, 7 runs (107 to 108 atoms): 43 to 232 s each on 16 vCPUs (AMD EPYC, AMD EPYC 9755, Intel Xeon Platinum 8375C).", "r²SCAN+rVV10 relaxation in our DFT code, 11 runs (107 atoms): 186 to 721 s each on 16 vCPUs (AMD EPYC 9755).", "HSE06 single point in our DFT code (108 atoms): 17 s on one H200.", "HSE06 relaxation in our DFT code, 16 runs (107 atoms): 14 to 38 s each on one H100.", "HSE06 search for a lower electronic state in our DFT code, 6 runs (107 atoms): 47 to 102 s each on one H100.", "r²SCAN+rVV10 search for a lower electronic state in our DFT code, 6 runs (107 atoms): 499 to 1,215 s each on 16 vCPUs (AMD EPYC 9755).", "screened hybrid single point in our DFT code (108 atoms): 38 s on one H200.", "screened hybrid single point with a search for a lower electronic state in our DFT code, 5 runs (107 atoms): 58 to 135 s each on one H100.", "rev-vdW-DF2 single point in our DFT code (108 atoms): 30 s on 16 vCPUs (AMD EPYC).", "rev-vdW-DF2 relaxation with a search for a lower electronic state in our DFT code, 5 runs (107 atoms): 136 to 559 s each on 16 vCPUs (AMD EPYC 9755).", "r²SCAN+rVV10 spin–orbit single point in our DFT code (108 atoms): 22 s on one H100.", "r²SCAN+rVV10 spin–orbit single point with a search for a lower electronic state in our DFT code, 5 runs (107 atoms): 22 to 39 s each on one H100."]}